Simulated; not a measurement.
{"formula": "Tl3Ce2BiSe6", "space_group": "C2/m", "property": "magnetic ground state among collinear orders", "method": {"name": "r²SCAN+rVV10", "program": "dft", "known_error": "On compounds of Ce, Yb and the actinides in our tests, it told rightly whether a magnet has a net moment or is an antiferromagnet in 29 of 41, and gave moments to 30 of 43 that have no magnetic order. Its competing phases and elements may have used any of our builds. Put on one zero, their energies agreed within 0.13 meV per atom in nine of ten, but about one magnetic run in fifty ended in another state."}, "notes": ["The moments are spins alone, and a site's is that within a sphere whose radius is about 0.4 of its atom's shortest bond.", "The values with spin–orbit coupling rest on a further run, with no atom moved and the spins started along c. All the others leave it out. A small change in Ce's spin doesn't show that the coupling matters little.", "r²SCAN leaves the 4f electron of trivalent Ce at the Fermi level, which can make an insulator a metal. A partly filled 4f shell has several states in r²SCAN, and a calculation can end in one that is up to 0.1 eV per atom above the lowest.", "The ground state's two gaps alone don't show whether spin–orbit coupling has inverted the bands.", "Beside the open 4f shell of trivalent Ce, Eu or Yb, the gap in r²SCAN+rVV10 usually opens at the 4f levels, and was 4 to 8 times too narrow in our tests on five oxides.", "With spin–orbit coupling a gap in r²SCAN+rVV10 is usually too narrow, unless the bands are inverted, so it needn't be nearer the real one than the gap without.", "The moment on Ce is the spin alone, without the orbital moment, which opposes the spin and is usually larger."], "caution": "Some of these results are doubtful; see the notes after them.", "structure": {"cell": {"a": 7.458, "b": 12.921, "c": 7.995, "beta": 108.11}, "sites": [["Tl", "2a", 0, 0, 0], ["Tl", "4g", 0, 0.3315, 0], ["Ce", "4h", 0, 0.1664, 0.5], ["Bi", "2d", 0, 0.5, 0.5], ["Se", "4i", 0.2407, 0, 0.7167], ["Se", "8j", 0.2369, 0.3343, 0.7138]], "relaxed_in": "r²SCAN+rVV10", "starting_structure": "a calculated one from the Alexandria database"}, "values": {"magnetic_order": "antiferromagnetic", "kind_of_order_is_decided_in_this_method": false, "net_moment_μB_per_formula_unit": 0.0, "site_moments_μB": {"Ce": [1.02, -1.02]}, "with_spin_orbit": {"sizes_of_spin_moments_μB": {"Ce": 1.0}}, "without_it_on_the_same_k_points": {"sizes_of_spin_moments_μB": {"Ce": 1.02}}, "list_of_orders": [{"order": "spins opposed in all of the Ce–Ce pairs at 4.31 Å and all at 7.99 Å", "energy_meV_per_magnetic_atom": -0.8}, {"order": "the ground state's order (spins opposed in all of the Ce–Ce pairs at 4.31 Å and none at 7.99 Å)", "energy_meV_per_magnetic_atom": -0.8}, {"order": "spins opposed in 2/3 of the Ce–Ce pairs at 4.31 Å and all at 7.99 Å", "energy_meV_per_magnetic_atom": -0.2}, {"order": "spins opposed in 2/3 of the Ce–Ce pairs at 4.31 Å and none at 7.99 Å", "energy_meV_per_magnetic_atom": -0.1}, {"order": "parallel spins", "energy_meV_per_magnetic_atom": 0}]}, "ground_state": {"method": "r²SCAN+rVV10", "program": "dft", "energy_above_hull_meV_per_atom": 3}, "notes_on_the_results": {"notes": ["By their coarse meshes of k-points, the list's energies can be several meV off.", "The lowest orders that were compared lie within 1 meV per magnetic atom of each other, so in this method the crystal would order only below about 10 K, if at all, unless other pairs of spins couple more strongly.", "The magnetic order is undecided, since the lowest states are too close to rank with confidence. One of them has a net moment of 2.0 μB per formula unit, and the values are for another. Spins are opposed in all of the Ce–Ce pairs at 4.31 Å. The spins form alternating (010) layers, 2.2 to 4.3 Å apart.", "This is the lowest state found from 13 collinear starts. The list's distances and energies, per Ce, are from rougher runs with fewer k-points, on the structure relaxed from parallel spins. With the full k-points, and relaxed only where that promised a gain, this state lies 0.8 meV per Ce below parallel spins. Relaxing this order promised next to no gain, so its structure is the one to which the parallel start relaxed. The gap depends on the order: in r²SCAN+rVV10 and on the same k-points, another state, with a net moment of 2.0 μB per formula unit, has a gap that is 0.08 eV narrower. The list leaves out further states, from −0.1 up."]}}